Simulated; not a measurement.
{"formula": "Y2CoPdO6", "space_group": "P2_1/c", "property": "refractive index and optical absorption", "method": {"name": "r²SCAN+U by independent particles, moved to HSE06's gap, without excitons, local fields, phonons or spin–orbit coupling", "program": "dft", "known_error": "We have no test on magnets, and in our tests on 54 other crystals with direct gaps over 1.2 eV, it missed the refractive index measured below the gap by 3% on average."}, "notes": ["In a magnet one shift for all transitions is crude, and those within an ion's own shell, which colour many such crystals, are missing.", "The onsets share the error of HSE06's gap. In our tests on 44 magnetic insulators of 3d metals, HSE06 missed the measured gap, mostly an edge of absorption, by 0.7 eV on average, and was usually too wide.", "The remaining notes are on the crystal's structure and ground state.", "In our tests on oxides, the gap in r²SCAN with a U missed measured ones by 0.5 eV on average, and was about as often too wide as too narrow.", "r²SCAN+U can choose the wrong magnetic order, or give one to a crystal that really has none."], "structure": {"cell": {"a": 5.271, "b": 5.704, "c": 9.243, "beta": 124.73}, "sites": [["Y", "4e", 0.2263, 0.0761, 0.7499], ["Co", "2a", 0, 0, 0], ["Pd", "2d", 0.5, 0, 0.5], ["O", "4e", 0.1296, 0.1893, 0.4418], ["O", "4e", 0.2563, 0.6976, 0.4392], ["O", "4e", 0.3711, 0.0459, 0.251]], "relaxed_in": "r²SCAN+U (U = 2.3 eV on Co)", "starting_structure": "a calculated one from the Alexandria database"}, "values": {"refractive_index_at_long_wavelengths": 2.59, "electronic_permittivity": 6.69, "refractive_index_at_589_nm": 2.97, "refractive_index_at_589_nm_by_polarisation": {"at 9° from a": 2.9, "nearly perpendicular to the ab plane": 2.97, "along b": 3.05}, "birefringence_at_long_wavelengths": 0.078, "birefringence_at_589_nm": 0.145, "abbe_number": null, "onset_of_direct_absorption_at_1_per_μm_eV": 2.6, "onset_above_band_gap_eV": 0.23, "onset_of_direct_absorption_at_10_per_μm_eV": 2.69, "direct_absorption_at_589_nm_per_μm": 0, "efficiency_of_an_ideal_solar_cell_0.5_μm_thick_by_direct_absorption_percent": 9.8}, "ground_state": {"method": "r²SCAN+U", "program": "dft", "energy_above_hull_meV_per_atom": 21, "magnetic_order": "antiferromagnetic"}, "notes_on_the_results": {"notes": ["Every transition is moved up by 0.80 eV, which makes the least direct gap 2.54 eV, as in HSE06. The band gap in HSE06 is 2.37 eV, and without phonons nothing is absorbed between the two.", "The transition across r²SCAN+U's least direct gap is weak: its Kane energy 2|p|²/m is 0.02 eV, as a mean over polarisations. Several states lie at each end, and the Kane energy is summed over those at one end. The first transition at that point whose mean Kane energy is 1 eV or more lies 1.76 eV higher.", "The polarisations' onsets lie close together: their spread, from where one reaches 1 per μm to where all do, is 0.05 eV.", "Up to 10 eV, the mean ε₂, smoothed, has peaks of 12 at 2.9 eV, 5.0 at 4.6 eV and 3.4 at 7.1 eV.", "The mean index rises by 0.7069 from 656 to 486 nm, for an Abbe number of 2.8, which doesn't count, since the crystal absorbs at or near those wavelengths.", "Sunlight (AM1.5G) offers 7.9 mA/cm² above the band gap of 2.37 eV, of which a film 500 nm thick on a mirror, with no reflection at its front, absorbs 5.2 by direct transitions. With only the radiative loss of a perfect absorber with that gap, a film's efficiency would be 9.8%."]}, "run_times": {"this_property": ["HSE06 single point with band energies (40 atoms, 18 k-points, bands at 8 k-points, spin-polarised): 3.9 min on 32 vCPUs (AMD EPYC).", "r²SCAN+U single point with independent-particle optics, 2 runs (40 atoms, 96 k-points, spin-polarised): 3.6 min (1 k-point for the optics, 134 empty bands) and 82 min (185 empty bands) on 16 vCPUs (AMD EPYC).", "Together these used 25 vCPU-hours."]}}